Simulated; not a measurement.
{"material": "amorphous SiO₂/largely crystalline HfO₂ with an oxide layer of 75% Ta and 25% Mo", "family": "dipole layers between amorphous silica and largely crystalline hafnia", "design": {"dopant": "Mo", "codopant": "Ta", "share": 75}, "added_cations_1e14_per_cm2": {"Mo": 1.81, "Ta": 5.44}, "method": "Learned potentials made this structure. NEP89 quenched the two films, and PET-MAD relaxed them, and then, with every mass set to 25 u, melted the middle of the stack at 5000 K, held it at 3200 K for 4.5 ps, cooled it to 1400 K in 9 ps and then to 100 K, and relaxed it. r²SCAN at 500 eV (PAW, Γ point, dipole correction) then relaxed it for up to 12 steps, towards 0.12 eV/Å. Atoms tagged 0 stayed where the potentials put them, and those tagged 2 moved as one body. The undoped stacks' and crystalline oxides' values were calculated beforehand in the DFT code, with the same PAW files. A threshold shift is the vacuum step of a blank, which is the same stack with a layer of HfO₂, less this stack's.", "check_against_measurements": "This method missed its check: for six elements, differences between mean shifts were 0.32 V off, where 0.25 was allowed and predicting no change gives 0.44. That supports a large change's direction, and not its size. The other quantities are unchecked. No measured shift was compared for Mo.", "limits": "There is no silicon channel, gate metal or fixed charge, and the layer was put at the interface by hand. The potentials have no explicit long-range electrostatics. PET-MAD's energies favour large dipoles more than r²SCAN's do, so it probably exaggerates differences between layers. The slab's free faces can set its gap. The melt's height is fixed by an assumed volume for each oxide, which the added thickness mostly repeats.", "note": "This is one small glass. Its step scatters from glass to glass by 0.6 to 1.2 V, depending on the layer, so only the mean of many is a prediction. A state's shares are as the DFT code divides it among the atoms, and another division would give other shares.", "zero_of_the_shifts": "The blank only adds HfO₂ to HfO₂, which should shift nothing, yet its vacuum step lies 0.26 ± 0.05 V from that of the stack with no layer, for an unknown cause. So the zero of these shifts is unsure by about that much, and those from the blank were mostly more negative than the measured ones.", "threshold_shift_of_all_cells_V": {"mean": -0.332, "standard_error": 0.071, "cells": 123, "mean_from_the_stack_with_no_layer": -0.061}, "r2SCAN": {"vacuum_step_hafnia_less_silica_eV": -1.183, "slab_gap_eV": 2.647, "highest_filled_state_shares": {"Si": 0.0, "O": 0.96, "Hf": 0.04, "Mo": 0.0, "Ta": 0.0}, "lowest_empty_state_shares": {"Si": 0.0, "O": 0.39, "Hf": 0.02, "Mo": 0.49, "Ta": 0.1}, "threshold_shift_V": -0.839, "largest_force_left_eV_per_angstrom": 0.074, "dopants": {"Mo": {"effective_coordination_number": 4.13, "oxygen_bond_angstrom": 1.808, "share_of_its_oxygens_on_Si": 0.0, "share_of_its_oxygens_on_Hf": 0.44}, "Ta": {"effective_coordination_number": 5.12, "oxygen_bond_angstrom": 1.941, "share_of_its_oxygens_on_Si": 0.19, "share_of_its_oxygens_on_Hf": 0.48}}, "Si_O_Si_bridges": 45, "oxygens_on_one_Si": 6, "O_O_bonds": 0}, "structure_from_the_learned_potentials": {"cell_angstrom": [10.5, 10.5, 30.0], "elements": "Si O Si O Si O Si Si O O O Si O Si O O O Si O O O O Si O Si O O O O Si O O O O O O Si Si Si Si Si O O O O O Si O O O O O O O O O Si O O O Si Si O O O Si O Si O O Si Si O O Hf Hf O O Hf O Hf O O O O Hf Hf O Hf O Hf O O Hf O O O O O Hf O Hf O O O O Hf O O O O Hf O O Hf O O Hf Hf O O Hf O Hf Hf O Hf O O O Hf O O O Hf O O O O O O Hf Hf O O O O O Mo Mo O O Ta O O Ta O Ta O Ta O O Ta O O O O O O O O O Ta", "tags": "01010000111111011111110110011001001011101000011110000010000101001101001012122112212112211222111221112121111122121111221112221212122122122212122211111111111111111111111111111", "positions_angstrom": [[3.743, 9.258, 7.24], [4.929, 3.878, 10.771], [0.996, 9.025, 6.399], [3.419, 1.782, 10.916], [5.669, 6.847, 7.406], [3.729, 0.395, 7.454], [1.188, 6.043, 6.079], [9.689, 3.949, 5.848], [9.393, 9.367, 12.575], [2.204, 7.947, 13.071], [6.251, 4.892, 12.856], [8.738, 1.306, 9.288], [1.382, 8.155, 10.483], [1.495, 4.478, 10.861], [6.398, 7.084, 8.832], [8.063, 6.868, 12.952], [0.9, 2.37, 14.587], [7.661, 5.435, 12.292], [0.174, 4.714, 9.964], [9.18, 0.153, 10.348], [4.996, 8.429, 13.775], [1.089, 3.628, 12.197], [3.985, 4.706, 6.201], [9.108, 1.535, 12.596], [0.971, 3.79, 13.84], [5.349, 4.508, 5.275], [6.988, 3.467, 7.109], [8.734, 2.653, 10.21], [6.848, 0.363, 14.707], [10.188, 5.199, 8.514], [9.614, 4.097, 7.475], [0.886, 0.643, 11.908], [8.946, 6.193, 8.798], [3.477, 3.138, 6.439], [2.15, 5.854, 11.421], [4.702, 2.614, 8.521], [5.624, 3.552, 12.171], [9.038, 7.87, 12.057], [3.898, 2.975, 9.919], [4.295, 1.884, 7.136], [8.368, 2.724, 11.797], [2.595, 9.152, 6.091], [4.532, 5.652, 7.451], [8.241, 4.316, 5.143], [0.747, 9.041, 8.009], [2.525, 3.828, 9.774], [1.462, 7.259, 11.825], [8.316, 7.972, 10.596], [10.396, 6.998, 12.132], [8.18, 1.117, 6.104], [0.695, 7.567, 5.732], [9.844, 1.242, 8.114], [0.072, 10.287, 5.911], [0.232, 5.026, 5.262], [2.062, 0.027, 9.808], [2.716, 5.594, 5.676], [6.854, 4.629, 5.957], [5.634, 1.477, 6.324], [7.288, 1.22, 8.515], [6.773, 2.452, 11.971], [9.772, 1.103, 6.462], [9.81, 0.276, 11.855], [5.046, 8.304, 6.904], [3.22, 8.6, 8.633], [7.354, 5.585, 10.718], [7.736, 6.749, 9.677], [6.85, 6.189, 6.467], [1.798, 9.054, 9.24], [0.929, 5.877, 7.69], [10.278, 2.436, 5.664], [2.4, 0.575, 11.291], [7.044, 1.832, 7.019], [3.658, 9.995, 19.25], [2.98, 3.049, 22.845], [3.098, 6.773, 17.365], [1.731, 6.54, 24.431], [5.834, 4.795, 24.855], [3.69, 8.315, 21.264], [0.272, 4.519, 19.387], [0.584, 4.791, 24.857], [1.732, 3.043, 24.431], [9.286, 1.273, 21.234], [8.229, 3.042, 22.845], [1.744, 4.87, 20.799], [1.998, 3.405, 18.796], [9.643, 8.291, 23.327], [6.981, 3.043, 24.432], [7.171, 3.796, 18.717], [3.037, 6.545, 20.668], [0.587, 8.291, 24.851], [4.394, 8.295, 23.327], [5.508, 10.044, 23.041], [4.312, 4.902, 21.232], [9.954, 5.844, 16.09], [10.35, 4.438, 17.374], [0.586, 1.293, 24.854], [8.228, 6.546, 22.844], [7.036, 4.787, 21.088], [2.038, 7.31, 19.002], [2.371, 10.069, 20.748], [3.027, 4.796, 24.803], [8.444, 6.412, 20.709], [0.257, 6.539, 23.041], [9.537, 4.651, 21.14], [8.768, 9.253, 18.809], [3.445, 4.733, 16.8], [8.291, 10.1, 20.611], [9.008, 8.273, 21.263], [0.259, 3.043, 23.041], [2.978, 10.042, 22.843], [9.639, 1.841, 16.584], [9.644, 4.791, 23.328], [9.987, 6.42, 19.364], [1.562, 10.234, 14.71], [8.133, 2.962, 20.667], [6.406, 10.055, 17.285], [8.278, 1.296, 24.803], [1.73, 10.041, 24.428], [7.31, 8.21, 17.816], [7.015, 1.364, 20.087], [4.458, 1.272, 21.097], [9.644, 1.294, 23.327], [5.836, 1.293, 24.856], [6.98, 6.544, 24.43], [2.926, 3.148, 20.736], [3.028, 8.293, 24.802], [5.759, 4.979, 19.603], [3.028, 1.295, 24.796], [1.097, 6.891, 16.764], [8.275, 4.794, 24.8], [4.394, 4.794, 23.328], [7.05, 6.696, 19.226], [8.279, 8.294, 24.803], [8.228, 10.045, 22.846], [0.17, 8.295, 18.323], [5.508, 3.044, 23.042], [2.979, 6.544, 22.844], [5.837, 8.296, 24.854], [4.782, 1.41, 17.941], [0.255, 10.042, 23.041], [0.47, 9.877, 17.071], [4.396, 1.293, 23.325], [6.982, 10.044, 24.432], [5.507, 6.545, 23.04], [8.703, 4.188, 12.419], [4.571, 3.127, 13.316], [2.18, 1.623, 16.993], [4.43, 3.393, 19.262], [5.885, 0.753, 16.022], [5.364, 7.549, 15.263], [1.879, 1.495, 20.786], [6.403, 9.432, 19.937], [3.066, 9.368, 14.1], [6.984, 2.219, 16.552], [5.172, 7.56, 17.162], [5.262, 0.433, 19.572], [2.447, 4.49, 14.25], [8.439, 3.248, 17.278], [4.311, 0.002, 15.311], [3.475, 2.88, 17.643], [9.452, 2.984, 19.13], [7.004, 8.034, 15.599], [4.138, 4.172, 14.831], [8.176, 4.712, 16.184], [3.248, 10.281, 12.429], [10.493, 4.944, 14.397], [4.227, 6.193, 19.044], [4.469, 2.651, 15.864], [3.382, 7.902, 15.59], [5.219, 5.735, 15.002], [9.016, 7.442, 17.048], [0.754, 9.319, 19.989], [0.73, 0.956, 16.061]]}, "structure_after_r2SCAN": {"cell_angstrom": [10.5, 10.5, 30.0], "elements": "Si O Si O Si O Si Si O O O Si O Si O O O Si O O O O Si O Si O O O O Si O O O O O O Si Si Si Si Si O O O O O Si O O O O O O O O O Si O O O Si Si O O O Si O Si O O Si Si O O Hf Hf O O Hf O Hf O O O O Hf Hf O Hf O Hf O O Hf O O O O O Hf O Hf O O O O Hf O O O O Hf O O Hf O O Hf Hf O O Hf O Hf Hf O Hf O O O Hf O O O Hf O O O O O O Hf Hf O O O O O Mo Mo O O Ta O O Ta O Ta O Ta O O Ta O O O O O O O O O Ta", "tags": "01010000111111011111110110011001001011101000011110000010000101001101001012122112212112211222111221112121111122121111221112221212122122122212122211111111111111111111111111111", "positions_angstrom": [[3.743, 9.258, 7.24], [4.829, 3.865, 10.792], [0.996, 9.025, 6.399], [3.448, 1.664, 10.92], [5.669, 6.847, 7.406], [3.729, 0.395, 7.454], [1.188, 6.043, 6.079], [9.689, 3.949, 5.848], [9.407, 9.305, 12.555], [2.043, 7.824, 13.046], [6.189, 4.903, 12.829], [8.734, 1.284, 9.288], [1.395, 7.999, 10.419], [1.411, 4.346, 10.878], [6.398, 7.084, 8.832], [8.032, 6.836, 12.953], [0.664, 2.238, 14.599], [7.618, 5.404, 12.286], [0.136, 4.662, 9.948], [9.162, 0.113, 10.33], [4.712, 8.232, 13.79], [0.918, 3.506, 12.19], [3.985, 4.706, 6.201], [8.991, 1.455, 12.593], [0.753, 3.649, 13.836], [5.349, 4.508, 5.275], [6.988, 3.467, 7.109], [8.709, 2.612, 10.228], [6.496, 0.231, 14.616], [10.188, 5.199, 8.514], [9.614, 4.097, 7.475], [0.824, 0.67, 11.903], [8.946, 6.193, 8.798], [3.477, 3.138, 6.439], [2.094, 5.702, 11.449], [4.702, 2.614, 8.521], [5.552, 3.555, 12.186], [8.999, 7.823, 12.034], [3.866, 2.898, 9.934], [4.295, 1.884, 7.136], [8.284, 2.672, 11.8], [2.595, 9.152, 6.091], [4.532, 5.652, 7.451], [8.241, 4.316, 5.143], [0.747, 9.041, 8.009], [2.435, 3.659, 9.806], [1.391, 7.12, 11.77], [8.254, 7.968, 10.595], [10.312, 6.887, 12.013], [8.18, 1.117, 6.104], [0.695, 7.567, 5.732], [9.844, 1.242, 8.114], [0.072, 10.287, 5.911], [0.232, 5.026, 5.262], [2.003, -0.054, 9.866], [2.716, 5.594, 5.676], [6.854, 4.629, 5.957], [5.634, 1.477, 6.324], [7.288, 1.22, 8.515], [6.686, 2.44, 11.949], [9.772, 1.103, 6.462], [9.765, 0.239, 11.848], [5.046, 8.304, 6.904], [3.22, 8.6, 8.633], [7.355, 5.558, 10.705], [7.727, 6.731, 9.675], [6.85, 6.189, 6.467], [1.787, 8.994, 9.246], [0.929, 5.877, 7.69], [10.278, 2.436, 5.664], [2.352, 0.525, 11.329], [7.044, 1.832, 7.019], [3.28, 9.763, 19.196], [2.553, 2.81, 22.832], [2.776, 6.59, 17.37], [1.304, 6.302, 24.418], [5.407, 4.557, 24.842], [3.316, 8.088, 21.243], [-0.091, 4.322, 19.388], [0.158, 4.553, 24.845], [1.305, 2.804, 24.418], [8.893, 1.039, 21.207], [7.802, 2.804, 22.832], [1.366, 4.645, 20.804], [1.668, 3.25, 18.761], [9.216, 8.052, 23.314], [6.554, 2.805, 24.419], [6.823, 3.593, 18.669], [2.668, 6.314, 20.656], [0.16, 8.053, 24.839], [3.967, 8.056, 23.314], [5.081, 9.806, 23.029], [3.933, 4.675, 21.215], [9.629, 5.68, 16.073], [9.993, 4.274, 17.375], [0.159, 1.055, 24.841], [7.801, 6.308, 22.832], [6.654, 4.544, 21.074], [1.68, 7.067, 18.995], [2.021, 9.868, 20.729], [2.6, 4.558, 24.79], [8.073, 6.184, 20.696], [-0.17, 6.301, 23.029], [9.153, 4.412, 21.125], [8.44, 9.056, 18.806], [3.164, 4.535, 16.804], [7.893, 9.872, 20.599], [8.6, 8.049, 21.248], [-0.168, 2.805, 23.028], [2.551, 9.804, 22.831], [9.321, 1.664, 16.534], [9.217, 4.553, 23.315], [9.63, 6.214, 19.382], [1.251, 10.062, 14.682], [7.767, 2.728, 20.644], [6.151, 9.892, 17.2], [7.851, 1.058, 24.79], [1.303, 9.803, 24.416], [6.956, 8.02, 17.825], [6.596, 1.145, 20.129], [4.036, 0.989, 21.078], [9.217, 1.055, 23.314], [5.409, 1.055, 24.844], [6.553, 6.305, 24.417], [2.544, 2.925, 20.712], [2.601, 8.055, 24.789], [5.407, 4.753, 19.583], [2.601, 1.056, 24.784], [0.775, 6.706, 16.746], [7.848, 4.556, 24.787], [3.967, 4.556, 23.315], [6.699, 6.47, 19.215], [7.852, 8.055, 24.79], [7.801, 9.806, 22.833], [-0.174, 8.095, 18.312], [5.08, 2.805, 23.03], [2.552, 6.305, 22.832], [5.41, 8.057, 24.841], [4.453, 1.184, 17.908], [-0.172, 9.804, 23.028], [0.143, 9.703, 17.068], [3.969, 1.055, 23.313], [6.555, 9.805, 24.419], [5.08, 6.307, 23.027], [8.623, 4.13, 12.426], [4.516, 3.097, 13.334], [1.856, 1.402, 17.011], [4.086, 3.135, 19.27], [5.601, 0.602, 15.983], [5.063, 7.369, 15.286], [1.486, 1.29, 20.718], [6.041, 9.198, 19.796], [2.816, 9.24, 14.132], [6.684, 2.047, 16.514], [4.847, 7.396, 17.191], [4.873, 0.21, 19.53], [2.233, 4.342, 14.217], [8.142, 3.08, 17.248], [4.004, -0.192, 15.335], [3.146, 2.674, 17.626], [9.103, 2.77, 19.106], [6.712, 7.833, 15.629], [3.892, 4.006, 14.859], [7.871, 4.524, 16.121], [3.111, 10.211, 12.505], [10.281, 4.804, 14.404], [3.87, 5.967, 19.035], [4.143, 2.432, 15.848], [3.082, 7.744, 15.606], [4.983, 5.552, 15.004], [8.684, 7.237, 17.072], [0.421, 9.078, 19.993], [0.419, 0.765, 16.041]]}, "run_times": ["melt and quench of 2 cells with the learned potential PET-MAD, 64 runs (173 atoms): 2,261 to 5,002 s each on 4 vCPUs (AMD EPYC, Intel Xeon).", "r²SCAN relaxation, 128 runs (173 atoms): 143 to 1,154 s each on 16 vCPUs (AMD EPYC, Intel Xeon).", "HSE06 single point, 4 runs (173 atoms): 465 to 1,065 s each on 16 vCPUs (AMD EPYC, Intel Xeon)."]}